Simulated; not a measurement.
{"formula": "TlAg3HfS4", "space_group": "P-43m", "property": "effective masses", "method": {"name": "r²SCAN+rVV10 without spin–orbit coupling or phonons, as the bare bands' conductivity masses, averaged over each edge's carriers at 300 K", "program": "The DFT code and BoltzTraP2 26.3.1", "known_error": "Without spin–orbit coupling, masses in compounds of Tl, Pb, Bi, Po or At can be far off, and in our tests on two lead chalcogenides were about four times the measured ones or more."}, "notes": ["The distance to the next band is the least at one k-point, among the states within 0.1 eV of the edge.", "Spin–orbit coupling on its heavy atoms can change the masses markedly.", "Spin–orbit coupling splits a degenerate valence top, and in our tests on nine cubic crystals made the holes' density-of-states mass 1.8 times lighter.", "Coordinates of k are in the reciprocal axes of the conventional cell.", "The remaining notes are on the crystal's structure and ground state.", "r²SCAN+rVV10 puts Cu's and Ag's filled d levels too high, so such a compound's gap is typically 0.6 to 1.1 eV too narrow, and can close.", "With spin–orbit coupling a gap in r²SCAN+rVV10 is usually too narrow, so it needn't be nearer the real one than the gap without."], "caution": "Some of these results are doubtful; see the notes after them.", "structure": {"cell": {"a": 6.215}, "sites": [["Tl", "1a", 0, 0, 0], ["Ag", "3c", 0, 0.5, 0.5], ["Hf", "1b", 0.5, 0.5, 0.5], ["S", "4e", 0.278, 0.278, 0.278]], "relaxed_in": "r²SCAN+rVV10", "starting_structure": "a calculated one from the Open Quantum Materials Database"}, "values": {"electron_mass_mₑ": 0.64, "electron_density_of_states_mass_mₑ": 0.98, "effective_density_of_conduction_states_at_300_K_per_cm3": 2.4e+19, "conduction_bottom_at": "Γ", "distance_to_the_next_conduction_band_eV": 0.72, "hole_mass_mₑ": 0.91, "hole_density_of_states_mass_mₑ": 2.5, "effective_density_of_valence_states_at_300_K_per_cm3": 9.7e+19, "valence_top_at": "R", "distance_to_the_next_valence_band_eV": 0.0}, "ground_state": {"method": "r²SCAN+rVV10", "program": "dft", "energy_above_hull_meV_per_atom": 91, "magnetic_order": "none"}, "notes_on_the_results": {"notes": ["Three bands meet at the valence top, to within 5 meV.", "HSE06 puts the conduction bottom at X, so the electrons' masses may differ from these.", "With spin–orbit coupling the conduction bottom is at a point near k = (0.5, 0.03, 0.01), so the electrons' masses may differ from these."]}, "run_times": {"this_property": ["r²SCAN+rVV10 single point with band energies, 2 runs (9 atoms, 54 k-points): 16 s (bands at 19 k-points) and 36 s (bands at 66 k-points) on 4 vCPUs (Intel Xeon).", "r²SCAN+rVV10 single point with band energies, 4 runs (9 atoms, 54 k-points): from 8 s (bands at 197 k-points) to 23 s (bands at 104 k-points) on 16 vCPUs, summing to 56 s.", "BoltzTraP2, band interpolation and Boltzmann transport (9 atoms, 4 bands, 346 irreducible k-points): 9 s on 4 vCPUs (Intel Xeon).", "Together these used 19 vCPU-minutes."]}}